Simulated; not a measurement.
{"formula": "Mg8RuAu2", "space_group": "Immm", "property": "Mössbauer parameters", "of": {"nucleus": "197Au"}, "method": {"name": "r²SCAN", "program": "dft", "known_error": "Those of linear gold(I) were 11 to 38% too small, and those of square-planar gold(III) up to 1.9 mm/s off, most of all where the measured one is near zero."}, "notes": ["Spin–orbit coupling is left out, which can move the gradients at and beside Au. In our tests it moved some heavy elements' by next to nothing, and Bi's in Bi₂Se₃ by over half.", "Where the asymmetry is near 1, the signs and Vzz's axis say little.", "The line was fitted to shifts from −1.47 to +2.45 mm/s, so one outside that range may be further off."], "values": {"sites": {"Au": {"isomer_shift_mm_per_s": null, "quadrupole_splitting_mm_per_s": 0.43, "Vzz_1e21_V_per_m2": 3.62, "asymmetry": 0.84, "Vzz_axis": "along b"}}}, "structure": {"cell": {"a": 4.474, "b": 7.554, "c": 12.155}, "sites": [["Mg", "4g", 0, 0.3041, 0], ["Mg", "4i", 0, 0, 0.138], ["Mg", "8l", 0, 0.2218, 0.3475], ["Ru", "2b", 0, 0.5, 0.5], ["Au", "4j", 0.5, 0, 0.3024]], "relaxed_in": "r²SCAN", "starting_structure": "a calculated one from the Alexandria database"}, "ground_state": {"method": "r²SCAN", "program": "dft", "energy_above_hull_meV_per_atom": 58, "magnetic_order": "none"}, "notes_on_the_results": {"notes": ["The parameters are for atoms at rest. Velocities are for the γ ray of 77.3 keV. The splitting has the sign of eQVzz, for the ground level's tabulated quadrupole moment Q of +547 mb (Stone, IAEA, INDC(NDS)-0833, 2021).", "At Au the isomer shift comes out as +5.18 mm/s.", "At Au, a coarser mesh of k-points changes the quadrupole splitting by 0.04 mm/s.", "By Löwdin's projections in the DFT code, Au's d orbitals hold 9.82 electrons, and dxy + dx²−y² − (dxz + dyz)/2 − dz² is 0.00, with z along the axis of Vzz. These counts move charge from anions to cations, so they compare only between sites with like neighbours, and to about 0.03 electron. A positive imbalance makes Vzz more positive, but uneven p orbitals, which aren't counted, often outweigh it.", "The isomer shift is against a source in Pt, from the density at the nucleus by a straight line that is fitted to the measured shifts of 12 sites. It misses those by nearly a fifth of their range, so the shift isn't given as a value."]}, "run_times": {"this_property": ["r²SCAN single point with electric field gradients (11 atoms, 1,080 k-points): 2.3 min on 4 vCPUs (Intel Xeon).", "r²SCAN single point with electric field gradients on a coarser k-mesh as a check (11 atoms, 480 k-points): 31 s on 4 vCPUs (Intel Xeon).", "r²SCAN single point (11 atoms, 480 k-points): 13 s on 16 vCPUs (AMD EPYC).", "Together these used 15 vCPU-minutes."]}}